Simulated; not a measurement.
{"formula": "Mn4PdS8", "space_group": "C2/m", "property": "electric field gradients and quadrupole couplings", "method": {"name": "r²SCAN", "program": "dft", "known_error": "In our tests on 74 crystals, none a known magnet or with a U, 83 quadrupole couplings lay typically 10% from the measured ones, but small ones can be far off, and in four salts with nearly degenerate d orbitals Fe's Mössbauer splittings were mostly 1.6 to 3 times too large."}, "notes": ["The gradients are for atoms at rest. Vzz is the tensor's principal value of largest size. A coupling is the size of eQVzz/h, for the isotope's tabulated quadrupole moment Q (Stone, IAEA, INDC(NDS)-0833, 2021). A site's number counts its element's sites in the structure's order.", "The remaining notes are on the crystal's structure and ground state.", "Without a U, r²SCAN can turn an insulating sulfide or selenide with moments into a metal, as r²SCAN did GaV₄S₈ in our tests, though most such metals had no gap in HSE06 either.", "r²SCAN can give a metal moments that are too large, or that the real one lacks, and can choose the wrong order."], "caution": "Some of these results are doubtful; see the notes after them.", "values": {"sites": {"Mn1": {"Vzz_1e21_V_per_m2": 1.84, "asymmetry": 0.44, "Vzz_axis": "towards a neighbouring S", "isotope": "55Mn", "quadrupole_coupling_size_MHz": 14.7, "highest_NQR_line_MHz": 4.26}, "Mn2": {"Vzz_1e21_V_per_m2": -1.43, "asymmetry": 0.1, "Vzz_axis": "towards a neighbouring S", "isotope": "55Mn", "quadrupole_coupling_size_MHz": 11.4, "highest_NQR_line_MHz": 3.43}, "Pd": {"Vzz_1e21_V_per_m2": null}, "S1": {"Vzz_1e21_V_per_m2": 5.4, "asymmetry": 0.45, "isotope": "33S", "quadrupole_coupling_size_MHz": 9.07, "highest_NQR_line_MHz": 4.68}, "S2": {"Vzz_1e21_V_per_m2": 1.79, "asymmetry": 0.43, "isotope": "33S", "quadrupole_coupling_size_MHz": 3.0, "highest_NQR_line_MHz": 1.55}, "S3": {"Vzz_1e21_V_per_m2": 5.29, "asymmetry": 0.35, "isotope": "33S", "quadrupole_coupling_size_MHz": 8.88, "highest_NQR_line_MHz": 4.53}}}, "structure": {"cell": {"a": 11.905, "b": 6.811, "c": 8.158, "beta": 135.38}, "sites": [["Mn", "4g", 0, 0.2703, 0], ["Mn", "4i", 0.2663, 0, 0.0207], ["Pd", "2c", 0, 0, 0.5], ["S", "4i", 0.0127, 0, 0.2018], ["S", "4i", 0.4619, 0, 0.7503], ["S", "8j", 0.2153, 0.2436, 0.7635]], "relaxed_in": "r²SCAN", "starting_structure": "a calculated one from the Alexandria database"}, "ground_state": {"method": "r²SCAN", "program": "dft", "energy_above_hull_meV_per_atom": 39, "magnetic_order": "antiferromagnetic"}, "notes_on_the_results": {"notes": ["In 10²¹ V/m², Vzz comes out as −1.72 (asymmetry 0.54) at Pd. That isn't given as a value, since it's what is left of large parts that cancel, on which our codes have disagreed.", "By Löwdin's projections, Mn1's d orbitals hold 5.41 electrons, and dxy + dx²−y² − (dxz + dyz)/2 − dz² is +0.01, with z along the axis of Vzz; Mn2's d orbitals hold 5.42 electrons, and dxy + dx²−y² − (dxz + dyz)/2 − dz² is −0.02, with z along the axis of Vzz. These counts move charge from anions to cations, so they compare only between sites with like neighbours, and to about 0.03 electron. A positive imbalance makes Vzz more positive, but uneven p orbitals, which aren't counted, often outweigh it.", "At S1, S2 and S3, a coarser mesh of k-points may change the gradient by up to a quarter, or by 0.04 × 10²¹ V/m² where it is small.", "The gradients are those of the magnetic state, whose order, uneven filling of the orbitals or slight distortion can give a site a gradient or an asymmetry that the structure's symmetry forbids. Where it makes a site's atoms differ, the largest is given. Vzz runs from +4.91 to +5.29 at S3. An NQR line leaves out the hyperfine field of that order, which would split it.", "The remaining notes are on the crystal's structure and ground state.", "In its magnetic order, a distortion strains the crystal by up to 0.4% and shifts atoms by up to 0.02 Å, which is averaged out in the structure that is given."]}, "run_times": {"this_property": ["r²SCAN single point with electric field gradients, 2 runs (26 atoms, spin-polarised): 59 s (120 k-points) and 1.9 min (240 k-points) on 16 vCPUs (AMD EPYC).", "r²SCAN single point (26 atoms, 180 k-points, spin-polarised): 1.7 min on 16 vCPUs (AMD EPYC).", "Together these used 73 vCPU-minutes."]}}